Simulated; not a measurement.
{"material": "amorphous Sc₀.₆Ca₀.₄O₁.₃ on 4H-SiC", "family": "amorphous insulators on GaN and silicon carbide", "design": {"channel": "4H-SiC", "host": "Sc", "guest": "Ca", "share": 0.4, "nitrogen": 0}, "what": "one cell of amorphous Sc₀.₆Ca₀.₄O₁.₃", "formula": "Ca19Sc28O61", "method": "Quenched from the melt with the learned potential PET-MAD, which also gave the vibrations, and relaxed with its cell in r²SCAN (our DFT code). The gap with vibrations is from one snapshot, so its difference from the gap at rest is noisy. A gap is at Γ. It passes over one filled level for every 20 anions, and up to as many empty ones that are spread over fewer than ten atoms. Our DFT code is version 0.2.0, and VASP is version 6.6.1, in our patched build r10. PET-MAD gives forces in two ways, as the gradient of its energy and by a quicker direct prediction, which needn't agree with it. This cell was quenched with the gradient, and the glasses in the method's own check against measurements with the direct forces. The optical permittivity is from r²SCAN in VASP.", "check_against_measurements": {"summary": "Barriers for holes were compared with 18 photoemission values from three groups, mostly of simple oxides on GaN. A change of insulator within one group's values was 0.63 eV off, against 1.03 eV for predicting no change, but among the metal oxides alone it was hardly better than predicting no change. Barriers for electrons failed the same check (1.6 eV off, no better than no change), and oxynitrides, the interface's own dipole and the other properties are unchecked.", "properties": {"barrier for holes": {"bar": "missed, with an error in a change of 0.63 eV, where 0.5 was allowed and predicting no change gives 1.03", "least_change_taken_as_resolved": "0.65 eV"}}, "failed": {"barrier for electrons": "an error in a change of 1.63 eV, against a bar of 0.50 and 1.60 for predicting no change"}}, "known_limit": "Against 12 measured cases on GaN and SiC, ten of this method's conduction edges were within about 0.8 eV, as often high as low. MgO's was about 3 eV too low, and that of an oxide of Al and Ti 1.5 eV too high. So a change in the barrier for electrons between insulators was no better than predicting none.", "caveats": ["By our own rule, a cell is partly crystallised if its cations' strongest Bragg peak is over half a perfect crystal's. Glassy ones have 0.15 to 0.4 of it, and some lie between.", "The hybrid's gaps of these glasses can miss those of real films by about 2 eV either way. Silica's is 9.9 eV against a measured 8.9 (Afanas'ev and Stesmans, 2000), and MgO's barriers on GaN are 2.3 eV for holes and 0.1 for electrons, against a measured 1.2 and 2.8 (Supardan and colleagues, 2019)."], "quench_ps": 13.8, "partly_crystallised": false, "density_g_cm3": 3.386, "optical_permittivity_zz": 3.743, "gap_ev": {"r2scan": 4.125, "hse06": 5.158, "dielectric_dependent_pbe0": 6.054, "dielectric_dependent_pbe0_with_vibrations": 5.558}, "cations": {"Ca": {"anions_around": 5.947, "median_bond_angstrom": 2.39}, "Sc": {"anions_around": 5.393, "median_bond_angstrom": 2.09}}, "largest_force_left_ev_angstrom": 0.024, "structure_from_learned_potential": {"lattice_angstrom": [[11.412, 0.0, 0.0], [0.0, 11.412, 0.0], [0.0, 0.0, 11.412]], "sites_fractional": [["O", 0.9652, 0.5588, 0.3248], ["O", 0.3339, 0.2168, 0.6834], ["O", 0.6399, 0.4651, 0.1535], ["Sc", 0.2494, 0.2521, 0.212], ["O", 0.2998, 0.165, 0.9808], ["O", 0.8947, 0.0354, 0.5397], ["Sc", 0.4909, 0.8553, 0.0657], ["Sc", 0.2265, 0.7272, 0.0801], ["Sc", 0.4694, 0.9163, 0.6996], ["O", 0.3205, 0.8872, 0.0638], ["Ca", 0.1961, 0.0027, 0.9537], ["O", 0.5472, 0.0822, 0.7222], ["O", 0.1142, 0.9152, 0.6604], ["Sc", 0.7925, 0.5301, 0.8515], ["Sc", 0.3929, 0.1408, 0.8226], ["O", 0.8589, 0.2076, 0.9895], ["Ca", 0.495, 0.1947, 0.5649], ["Sc", 0.9388, 0.1908, 0.6051], ["O", 0.529, 0.8501, 0.8929], ["O", 0.672, 0.5144, 0.4767], ["Ca", 0.5335, 0.3429, 0.2776], ["Ca", 0.0297, 0.0424, 0.381], ["Ca", 0.2567, 0.9721, 0.2316], ["Sc", 0.9711, 0.5688, 0.651], ["O", 0.7114, 0.0575, 0.9051], ["O", 0.408, 0.9675, 0.5408], ["Ca", 0.0116, 0.4804, 0.1424], ["O", 0.9789, 0.5069, 0.8297], ["O", 0.4079, 0.8588, 0.3074], ["O", 0.0671, 0.3162, 0.0242], ["Ca", 0.9521, 0.8809, 0.1058], ["O", 0.5922, 0.3241, 0.6767], ["O", 0.8469, 0.7369, 0.2064], ["O", 0.3754, 0.7574, 0.715], ["Sc", 0.7261, 0.0558, 0.0819], ["O", 0.5804, 0.7085, 0.1316], ["Ca", 0.5103, 0.0192, 0.3459], ["O", 0.7031, 0.6832, 0.873], ["O", 0.5684, 0.994, 0.1384], ["Ca", 0.4748, 0.1813, 0.0791], ["O", 0.7723, 0.8671, 0.0204], ["O", 0.8387, 0.5344, 0.0342], ["O", 0.1638, 0.7681, 0.9161], ["Sc", 0.7234, 0.0174, 0.6202], ["Sc", 0.3149, 0.8356, 0.4547], ["Ca", 0.7614, 0.5733, 0.3114], ["Ca", 0.7758, 0.8794, 0.3401], ["O", 0.0068, 0.2131, 0.7748], ["O", 0.1335, 0.6642, 0.7028], ["O", 0.1679, 0.3843, 0.2761], ["Sc", 0.2347, 0.597, 0.5731], ["O", 0.6523, 0.7363, 0.3867], ["Ca", 0.2572, 0.3701, 0.9804], ["Sc", 0.9804, 0.1794, 0.1158], ["O", 0.4592, 0.5566, 0.9278], ["O", 0.7521, 0.3673, 0.8904], ["Sc", 0.7571, 0.3557, 0.0814], ["Sc", 0.0311, 0.7206, 0.3371], ["O", 0.4776, 0.5238, 0.3249], ["O", 0.956, 0.8539, 0.4155], ["Sc", 0.7086, 0.873, 0.8526], ["O", 0.3839, 0.3722, 0.1353], ["Sc", 0.218, 0.8182, 0.7593], ["Ca", 0.2808, 0.5387, 0.307], ["O", 0.2378, 0.453, 0.8078], ["O", 0.6738, 0.028, 0.4511], ["O", 0.8525, 0.9339, 0.7515], ["O", 0.3125, 0.9821, 0.7868], ["O", 0.8096, 0.498, 0.6744], ["Sc", 0.6542, 0.2244, 0.8115], ["O", 0.3607, 0.6527, 0.1674], ["Ca", 0.0181, 0.3806, 0.4017], ["Sc", 0.5011, 0.7057, 0.3097], ["O", 0.896, 0.7146, 0.6062], ["O", 0.1236, 0.1237, 0.2109], ["Sc", 0.9585, 0.8755, 0.6021], ["O", 0.6152, 0.278, 0.437], ["O", 0.861, 0.2975, 0.4906], ["O", 0.1995, 0.9595, 0.4158], ["Sc", 0.7479, 0.6949, 0.068], ["Sc", 0.8912, 0.0767, 0.855], ["O", 0.861, 0.0438, 0.2102], ["O", 0.094, 0.2007, 0.5206], ["Ca", 0.4434, 0.4215, 0.7656], ["O", 0.1828, 0.6888, 0.4306], ["Sc", 0.5141, 0.6787, 0.8181], ["O", 0.5026, 0.2599, 0.8961], ["O", 0.3442, 0.4559, 0.5635], ["O", 0.3848, 0.158, 0.27], ["O", 0.5446, 0.5799, 0.6801], ["O", 0.6396, 0.8601, 0.6763], ["Sc", 0.9557, 0.3294, 0.8907], ["Ca", 0.2277, 0.0606, 0.5911], ["Sc", 0.4816, 0.5366, 0.1007], ["Ca", 0.7669, 0.1916, 0.3445], ["O", 0.6618, 0.2153, 0.1526], ["Ca", 0.7029, 0.6796, 0.59], ["O", 0.0927, 0.4844, 0.5573], ["Sc", 0.1369, 0.5833, 0.8668], ["O", 0.0042, 0.0295, 0.9853], ["O", 0.786, 0.1666, 0.7033], ["O", 0.8897, 0.3161, 0.2063], ["Sc", 0.4939, 0.5326, 0.5093], ["Ca", 0.1874, 0.3367, 0.65], ["O", 0.1136, 0.7976, 0.1938], ["Sc", 0.7181, 0.376, 0.5643], ["O", 0.1643, 0.5605, 0.0389], ["O", 0.4049, 0.6794, 0.4739]]}, "structure_after_r2scan": {"lattice_angstrom": [[11.83, 0.022, -0.005], [0.022, 11.045, -0.04], [-0.005, -0.04, 11.246]], "sites_fractional": [["O", 0.9924, 0.5621, 0.3413], ["O", 0.314, 0.2343, 0.6977], ["O", 0.6758, 0.5002, 0.1546], ["Sc", 0.2371, 0.2305, 0.1767], ["O", 0.296, 0.1697, 0.0024], ["O", 0.8897, 0.0262, 0.5284], ["Sc", 0.4804, 0.8641, 0.0659], ["Sc", 0.2165, 0.726, 0.0732], ["Sc", 0.4639, 0.9188, 0.7031], ["O", 0.3147, 0.8811, 0.0633], ["Ca", 0.1861, 0.0045, 0.9663], ["O", 0.5192, 0.0863, 0.7412], ["O", 0.0903, 0.9579, 0.6796], ["Sc", 0.7916, 0.5063, 0.8404], ["Sc", 0.3752, 0.1483, 0.8367], ["O", 0.8685, 0.22, 0.9879], ["Ca", 0.4695, 0.1981, 0.5717], ["Sc", 0.9292, 0.1879, 0.6005], ["O", 0.5234, 0.8406, 0.8871], ["O", 0.6556, 0.4863, 0.4612], ["Ca", 0.5753, 0.3718, 0.2969], ["Ca", 0.0489, 0.0291, 0.3906], ["Ca", 0.2674, 0.9606, 0.2438], ["Sc", 0.953, 0.5655, 0.6296], ["O", 0.7122, 0.067, 0.9042], ["O", 0.4176, 0.9894, 0.543], ["Ca", 0.0201, 0.4762, 0.1533], ["O", 0.9769, 0.4988, 0.8002], ["O", 0.4272, 0.8604, 0.3043], ["O", 0.0879, 0.2999, 0.0355], ["Ca", 0.9493, 0.8613, 0.0919], ["O", 0.5725, 0.3298, 0.6718], ["O", 0.8559, 0.709, 0.1839], ["O", 0.3182, 0.7679, 0.6482], ["Sc", 0.721, 0.0479, 0.0838], ["O", 0.5656, 0.7176, 0.1275], ["Ca", 0.5172, 0.0393, 0.3443], ["O", 0.7107, 0.6647, 0.8878], ["O", 0.5624, 0.0054, 0.1282], ["Ca", 0.4783, 0.1984, 0.0902], ["O", 0.7582, 0.8663, 0.026], ["O", 0.8788, 0.4757, 0.0051], ["O", 0.1488, 0.7844, 0.9107], ["Sc", 0.7248, 0.0125, 0.5996], ["Sc", 0.3437, 0.8269, 0.4707], ["Ca", 0.7992, 0.5628, 0.3259], ["Ca", 0.8131, 0.8721, 0.3439], ["O", 0.9901, 0.224, 0.7727], ["O", 0.0887, 0.6955, 0.6842], ["O", 0.1715, 0.3757, 0.2569], ["Sc", 0.2264, 0.596, 0.5955], ["O", 0.6993, 0.7245, 0.3764], ["Ca", 0.2801, 0.4409, 0.0032], ["Sc", 0.9771, 0.1672, 0.122], ["O", 0.4537, 0.5434, 0.9389], ["O", 0.7076, 0.3671, 0.8982], ["Sc", 0.765, 0.3538, 0.0764], ["Sc", 0.0781, 0.7168, 0.3529], ["O", 0.4835, 0.5527, 0.3195], ["O", 0.9852, 0.8391, 0.4295], ["Sc", 0.7064, 0.8845, 0.8519], ["O", 0.4138, 0.3797, 0.1533], ["Sc", 0.1945, 0.8391, 0.7467], ["Ca", 0.2988, 0.5088, 0.3166], ["O", 0.2319, 0.5005, 0.7876], ["O", 0.686, 0.9977, 0.4292], ["O", 0.845, 0.9378, 0.7517], ["O", 0.3059, 0.9806, 0.7916], ["O", 0.797, 0.486, 0.6629], ["Sc", 0.6309, 0.2249, 0.8099], ["O", 0.3276, 0.6115, 0.1391], ["Ca", 0.0348, 0.3644, 0.4001], ["Sc", 0.5426, 0.7252, 0.3222], ["O", 0.8677, 0.716, 0.6015], ["O", 0.1193, 0.0999, 0.2063], ["Sc", 0.9577, 0.867, 0.614], ["O", 0.6072, 0.2364, 0.4366], ["O", 0.8617, 0.3006, 0.4826], ["O", 0.2126, 0.94, 0.4314], ["Sc", 0.7315, 0.6805, 0.0779], ["Sc", 0.8922, 0.0871, 0.8554], ["O", 0.8625, 0.0338, 0.2049], ["O", 0.086, 0.1974, 0.5237], ["Ca", 0.4256, 0.4249, 0.7605], ["O", 0.2294, 0.673, 0.4303], ["Sc", 0.5415, 0.6599, 0.849], ["O", 0.486, 0.2676, 0.8986], ["O", 0.3484, 0.4716, 0.5473], ["O", 0.3643, 0.1424, 0.257], ["O", 0.5383, 0.5885, 0.6926], ["O", 0.6352, 0.8716, 0.6788], ["Sc", 0.9775, 0.3431, 0.915], ["Ca", 0.2281, 0.066, 0.5927], ["Sc", 0.4853, 0.5432, 0.1189], ["Ca", 0.7757, 0.1774, 0.3404], ["O", 0.6693, 0.2214, 0.1615], ["Ca", 0.6852, 0.69, 0.5811], ["O", 0.0917, 0.4804, 0.5616], ["Sc", 0.1075, 0.6064, 0.8503], ["O", 0.995, 0.025, 0.9809], ["O", 0.7617, 0.1777, 0.6768], ["O", 0.899, 0.3097, 0.2158], ["Sc", 0.497, 0.5452, 0.5165], ["Ca", 0.1512, 0.3339, 0.6807], ["O", 0.1142, 0.7976, 0.1953], ["Sc", 0.709, 0.3521, 0.566], ["O", 0.1314, 0.5682, 0.0194], ["O", 0.4919, 0.7217, 0.4929]]}, "run_times": ["r²SCAN and HSE06 on the channel's crystal in our DFT code (8 atoms): 8 s on 16 vCPUs (Intel Xeon).", "melt and quench of the insulator on the channel with PET-MAD, 10 runs (279 atoms): 805 to 2,289 s each on 16 vCPUs (AMD EPYC, Intel Xeon).", "r²SCAN relaxation of the stack in our DFT code, 10 runs (375 atoms): 198 to 532 s each on 16 vCPUs (AMD EPYC, Intel Xeon).", "melt, quench and vibrations of the glass with PET-MAD, on its energy's gradient, 6 runs (108 atoms): 2,335 to 2,747 s each on 4 vCPUs (Intel Xeon).", "r²SCAN relaxation of the glass in our DFT code, 6 runs (108 atoms): 137 to 503 s each on 16 vCPUs (AMD EPYC, Intel Xeon).", "levels of the glass in our DFT code, once with HSE06 and twice with dielectric-dependent PBE0, 6 runs (108 atoms): 348 to 653 s each on 16 vCPUs (AMD EPYC, Intel Xeon)."]}